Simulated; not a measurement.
{"formula": "Sc2ZrAl6", "space_group": "P6/mmm", "property": "optical response and colour of a metal", "method": {"name": "r²SCAN", "program": "dft", "known_error": "In our tests on 21 metals, its reflectance near 633 nm missed the measured one by 4 percentage points in the median, but by 19 to 28 in copper, TiN and AuAl₂, and in an earlier test by 38 in VN."}, "notes": ["The spectrum is that of independent particles, without local fields or spin–orbit coupling. The free electrons' damping isn't calculated, but taken as 0.1 eV. The transitions between bands are smeared by 0.1 eV, and their lifetimes, which would smooth peaks and dips, are left out.", "A reflectance is a flat surface's at normal incidence, and the colour is that of its mirror reflection in daylight. They and ε are means over polarisations. The film is free-standing and has that mean ε, and the sunlight is AM1.5G. The sphere is far smaller than the wavelength, and a value for a range is a mean over photon energy. The dip is the lowest clear local minimum from 390 to 750 nm, and its place is only rough.", "The lowest plasmon is taken as the first energy at which ε₁ rises through zero with an ε₂ under 2, or under 5 if that zero is sharp. The strongest peak of energy loss can lie far higher. Over 8 eV ε₁ often grazes zero, so the plasmon can be many eV wide, and another zero could have counted. Its energy hasn't been tested against measurement."], "values": {"unscreened_plasma_energy_of_free_electrons_eV": 4.31, "least_unscreened_plasma_energy_over_polarisations_eV": 2.95, "polarisation_of_plasmon_and_onset": "along c", "lowest_plasmon_eV": 15.71, "interband_onset_eV": null, "reflectance_percent": {"450 nm": 49, "550 nm": 47, "633 nm": 48, "650 nm": 49}, "permittivity_at_633_nm": {"ε1": 4.5, "ε2": 18}, "dip_in_reflectance": {"wavelength_nm": 570, "reflectance_percent": 47}, "interband_ε2": {"0.5 eV": 32, "0.75 eV": 33, "1 eV": 28, "1.25 eV": 25, "1.5 eV": 22, "2 eV": 17, "3 eV": 23, "5 eV": 11}, "colour_CIELAB": {"L*": 75, "a*": 1, "b*": -1, "C*": 1}, "sunlight_absorbed_by_an_opaque_piece_percent": 45, "daylight_through_a_10_nm_film_percent": 25, "width_of_hyperbolic_range_eV": 0.0, "absorption_of_a_small_sphere_in_water_um2_per_um3": {"400 to 700 nm": 11, "700 to 1350 nm": 5.8}, "mean_interband_ε2_from_800_to_2500_nm": 28}, "structure": {"cell": {"a": 7.693, "c": 3.179}, "sites": [["Sc", "2c", "1/3", "2/3", 0], ["Zr", "1a", 0, 0, 0], ["Al", "6k", 0.3336, 0, 0.5]], "relaxed_in": "r²SCAN", "starting_structure": "a calculated one from the Alexandria database"}, "ground_state": {"method": "r²SCAN", "program": "dft", "energy_above_hull_meV_per_atom": 51, "magnetic_order": "none"}, "notes_on_the_results": {"notes": ["The free electrons' plasma energy is 4.31 eV (2.9 across c and 6.2 along c). The plasmon is given for light polarised along c, where the crystal conducts best. That polarisation's ε₁ first rises through zero at 1.85 eV, but with an ε₂ of 17 that is too damped to count as a plasmon. The lowest zero that is sharp, or has little loss, is the plasmon at 15.71 eV.", "Up to 8 eV, the mean ε₂ of the transitions between bands has a local peak of 23 at 3.1 eV. For light polarised along c, the ε₂ of the transitions between bands is already over 1 at 0.3 eV, the lowest energy that is looked at, so no onset is given. A clear window, in which it stays under 1 just above the plasmon, is looked for only where the plasmon lies under 5 eV.", "The absorption of a small sphere of it in water has no strong, clear peak between 0.5 and 5 eV, but rises to 46 μm² per μm³ by 5 eV. The sphere's plasmon needs ε₁ near −3.5 and a small ε₂.", "From 0.50 eV to 1.84 eV, ε₁ is negative for one polarisation and positive for another, and that is the widest of several such stretches. But to count as hyperbolic it has to be larger in size than ε₂ in both, and no such range is 0.05 eV wide. Within that stretch it comes nearest at 0.68 eV, where ε is 13 + 42i across c and −65 + 32i along c."]}, "run_times": {"this_property": ["r²SCAN single point with independent-particle optics (9 atoms, 504 k-points, 92 bands, k·p interpolation between the k-points): 66 s on 4 vCPUs (Intel Xeon)."]}}